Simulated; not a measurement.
{"formula": "Ca3Zn6Sn5", "space_group": "Pmmn", "property": "orbital make-up of the electronic states", "method": {"name": "r²SCAN, with Löwdin's projections of the states", "program": "our DFT code", "known_error": "In our tests on 61 crystals, our DFT code and VASP agreed within 0.05 eV on a centre and 1 point on a share nine times in ten, but another choice of orbitals often changes a share by 10 to 60% of itself, and typically moves a centre by 0.1 eV, or by 0.3 for an early metal's d and 0.7 for a metal's p."}, "notes": ["Our DFT code projects the states on free atoms' orbitals, made orthogonal by Löwdin's method, and our own script averages over energy, so counts and shares are approximate.", "A shell's centre is the mean energy of the middle 80% of its filled states, over all its element's atoms, and its marks are the means around their 10% and 90% points. Its count includes its share of the bonds, so a formally empty shell has one too.", "In our tests against measurement (in arXiv:1505.05245 and arXiv:2007.11150), r²SCAN put the d states of Zn and Cd 1.6 to 3.2 eV too high.", "Energies are from the Fermi level, and states are counted down to −17 eV. A shell may have gaps between its marks, so its centre is a mean and needn't be a level. Weight in a distant band can pull a mark far out, and the centre too.", "Densities of states are of both spins, and are converged to about 5%, except beside narrow peaks and in dips. Those at the Fermi level are averaged over about 0.1 eV, so beside a steep edge they take in its tail.", "The rest of the states lies in shells that aren't named, such as most elements' outer s, or in no orbital, as between the atoms. Most metals' empty p shells aren't projected on, so their neighbours' counts and shares take in part of that weight.", "The empty d shell of Ca is projected on for the shares, and not for the counts.", "The d shell of Ca is wide enough to take in part of the neighbours' states, so its weight at the Fermi level can be too high.", "These states are calculated without spin–orbit coupling, which would split Sn 5p.", "The remaining notes are on the crystal's structure and ground state.", "r²SCAN puts grey tin, the reference for Sn, about 0.1 eV per atom too far below white tin, the metal (against the real difference in Mehl et al., arXiv:2010.07168). So a metal's formation energy can be about 0.1 eV too high for each Sn atom, as our fit to measured intermetallics also finds, with a wide scatter. That changes its energy above the hull only where elemental Sn is a competing phase."], "caution": "The crystal's structure or ground state is in some doubt; see the notes after the results.", "structure": {"origin_choice": 2, "cell": {"a": 4.341, "b": 12.97, "c": 11.199}, "sites": [["Ca", "2a", 0.25, 0.25, 0.2473], ["Ca", "4e", 0.25, 0.5761, 0.2498], ["Zn", "2b", 0.25, 0.75, 0.0015], ["Zn", "2b", 0.25, 0.75, 0.4832], ["Zn", "4e", 0.25, 0.0975, 0.5092], ["Zn", "4e", 0.25, 0.5863, 0.8707], ["Sn", "2a", 0.25, 0.25, 0.6768], ["Sn", "4e", 0.25, 0.1095, 0.9781], ["Sn", "4e", 0.25, 0.5849, 0.6348]], "relaxed_in": "r²SCAN", "starting_structure": "a calculated one from the Alexandria database"}, "values": {"filled_shells": {"Zn 3d": {"electrons_per_atom": 10.0, "centre_eV": -7.77, "lower_mark_eV": -8.2, "upper_mark_eV": -7.4}, "Sn 5s": {"electrons_per_atom": 1.7, "centre_eV": -7.53, "lower_mark_eV": -9.7, "upper_mark_eV": -3.1}, "Sn 5p": {"electrons_per_atom": 3.8, "centre_eV": -2.69, "lower_mark_eV": -6.1, "upper_mark_eV": -0.7}}, "states_at_the_fermi_level_per_eV_per_atom": 0.29, "mean_states_per_eV_per_atom_in_ranges_from_the_fermi_level": {"−1.5 to 0 eV": 0.36, "−0.3 to 0 eV": 0.31, "0 to 0.3 eV": 0.31, "0 to 1.5 eV": 0.29}, "shares_at_the_fermi_level_percent": {"Sn 5p": 48, "Ca 3d": 22, "Sn 5s": 3, "Zn 3d": 1, "the rest": 26}, "states_at_the_fermi_level_per_eV_per_atom_of_its_element": {"Ca 3d": 0.3, "Zn 3d": 0.01, "Sn 5s": 0.027, "Sn 5p": 0.39}}, "ground_state": {"method": "r²SCAN", "program": "our DFT code", "energy_above_hull_meV_per_atom": 66, "magnetic_order": "none"}, "notes_on_the_results": {"notes": ["Within 1.5 eV of the Fermi level the density of states, per eV and atom and averaged over about 0.1 eV, is highest (0.47) at the lower end of that range. Within 1.5 eV of the Fermi level it is lowest (0.19) at +0.80 eV.", "The remaining notes are on the crystal's structure and ground state.", "The crystal's relaxation moved far from the starting structure."]}, "run_times": {"this_property": ["Our DFT code, r²SCAN single point with density of states, 2 runs (28 atoms, 96 k-points, 450-point k-mesh for the density of states): 2.1 to 4.6 min each on 16 vCPUs (Intel Xeon).", "Of these, the runs added for the analysis of the shells (methods run: r²SCAN) used 34 vCPU-minutes.", "Of these, the runs added for the analysis of the Fermi level (methods run: r²SCAN) used 73 vCPU-minutes.", "A calculation may also rest on runs that weren't added for it."]}}